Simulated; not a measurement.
{"formula": "OsOF5", "space_group": "Pnma", "property": "refractive index and optical absorption", "method": {"name": "r²SCAN+rVV10 by independent particles, moved to HSE06's gap, without excitons, local fields, phonons or spin–orbit coupling", "program": "dft", "known_error": "We have no test on magnets, and in our tests on 54 other crystals with direct gaps over 1.2 eV, it missed the refractive index measured below the gap by 3% on average."}, "notes": ["Spin–orbit coupling, which is left out, may change the gap and this spectrum.", "The onsets share the error of HSE06's gap. In our one test on a magnet of a 4d or 5d metal HSE06's gap was about 2 eV wider than the measured one, and in 44 magnetic insulators of 3d metals it missed by 0.7 eV on average.", "The remaining notes are on the crystal's structure and ground state.", "Without a U, the gap in r²SCAN+rVV10 of a compound with moments on an open d shell can be several times too narrow.", "With spin–orbit coupling a gap in r²SCAN+rVV10 is usually too narrow, so it needn't be nearer the real one than the gap without.", "The magnetic orders were compared without spin–orbit coupling, which is strong on Os, and can change which is lowest.", "r²SCAN+rVV10 can choose the wrong magnetic order, or give one to a crystal that really has none."], "caution": "Some of these results are doubtful; see the notes after them.", "structure": {"cell": {"a": 9.076, "b": 8.363, "c": 4.815}, "sites": [["Os", "4c", 0.1148, 0.25, 0.0578], ["O", "4c", 0.0037, 0.25, 0.7835], ["F", "4c", 0.235, 0.25, 0.3766], ["F", "8d", 0.0112, 0.0935, 0.2485], ["F", "8d", 0.2421, 0.0951, 0.9282]], "relaxed_in": "r²SCAN+rVV10", "starting_structure": "a calculated one from the Materials Project"}, "values": {"refractive_index_at_long_wavelengths": 1.89, "electronic_permittivity": 3.56, "refractive_index_at_589_nm": 1.96, "refractive_index_at_589_nm_by_polarisation": {"along a": 1.97, "along b": 1.85, "along c": 2.04}, "birefringence_at_long_wavelengths": 0.173, "birefringence_at_589_nm": 0.187, "abbe_number": 14, "onset_of_direct_absorption_at_1_per_μm_eV": 2.88, "onset_above_band_gap_eV": 0.14, "onset_of_direct_absorption_at_10_per_μm_eV": 5.28, "direct_absorption_at_589_nm_per_μm": 0, "efficiency_of_an_ideal_solar_cell_0.5_μm_thick_by_direct_absorption_percent": 3.7}, "ground_state": {"method": "r²SCAN+rVV10", "program": "dft", "energy_above_hull_meV_per_atom": 0, "magnetic_order": "ferromagnetic", "kind_of_order_is_decided_in_this_method": false}, "notes_on_the_results": {"notes": ["Every transition is moved up by 1.51 eV, which makes the least direct gap 2.81 eV, as in HSE06. The band gap in HSE06 is 2.75 eV, and without a phonon or the flip of a spin nothing is absorbed between the two.", "The transition across r²SCAN+rVV10's least direct gap, at Γ, is forbidden or nearly so: its Kane energy 2|p|²/m is under 0.01 eV. The first transition at that point whose mean Kane energy is 1 eV or more lies 2.53 eV higher.", "The polarisations' onsets lie close together: their spread, from where one reaches 1 per μm to where all do, is 0.03 eV.", "Up to 10 eV, the mean ε₂, smoothed by 0.1 eV, has peaks of 0.90 at 3.0 eV, 11 at 5.7 eV and 0.49 at 8.8 eV.", "Sunlight (AM1.5G) offers 3.6 mA/cm² above the band gap of 2.75 eV, of which a film 500 nm thick on a mirror, with no reflection at its front, absorbs 1.7 by direct transitions. With only the radiative loss of a perfect absorber with that gap, a film's efficiency would be 3.7%. That is as uncertain as the absorption near the edge.", "The shift exceeds the gap that it corrects, so the strength of the absorption near the edge is uncertain. Where that absorption is strong, the index is uncertain too, even at long wavelengths. In a magnet one shift for all transitions is crude, and those within an ion's own shell, which colour many such crystals, are missing. If p, d or f levels of Os form a band edge, spin–orbit coupling mixes them, which can brighten a weak or forbidden transition, though not one that parity forbids.", "The remaining notes are on the crystal's structure and ground state.", "The magnetic order is undecided, since the lowest states are too close to rank with confidence.", "The gap depends on the order: in r²SCAN+rVV10 and on the same k-points, another state, with opposed spins and no net moment, has a gap that is 0.05 eV wider."]}, "run_times": {"this_property": ["HSE06 single point with band energies (28 atoms, 45 k-points, bands at 10 k-points, spin-polarised): 3.2 min on 16 vCPUs (Intel Xeon).", "r²SCAN+rVV10 single point with independent-particle optics (28 atoms, 108 k-points, 217 bands, k·p interpolation between the k-points, spin-polarised): 83 s on 16 vCPUs (Intel Xeon).", "r²SCAN+rVV10 single point with independent-particle optics (28 atoms, 108 k-points, 1 k-point for the optics, 56 empty bands, spin-polarised): 79 s on 16 vCPUs (Intel Xeon).", "Together these used 95 vCPU-minutes."]}}